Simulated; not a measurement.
{"formula": "Ba2MoO3F4", "space_group": "Cc", "property": "Bader charges", "method": {"name": "r²SCAN, with Bader's analysis of the density", "program": "our DFT code", "known_error": "In our tests on over 100 crystals, our DFT code's and VASP's mean charges of an element differed by 0.01 e in the median, and by about 0.3 e at most, in perchlorates, where our DFT code's match a calculation with all the electrons."}, "notes": ["Sites are numbered by element in the order of the structure's list, and are given only where an element's atoms differ by 0.05 e or more.", "A Bader charge is not an oxidation state: in a salt it's usually smaller, and in an alloy it also counts how the atoms share the space.", "Our own script averages the atoms' charges, and gives any maximum of the density on a bond between two like atoms of a non-metal or metalloid to those atoms.", "The remaining notes are on the crystal's structure and ground state.", "In a wide-gap oxide of Ti, V, Nb, Ta, Mo or W, the gap in r²SCAN is typically 0 to 15% below the measured edge of absorption, by our tests."], "structure": {"cell": {"a": 11.421, "b": 9.428, "c": 7.198, "beta": 126.12}, "sites": [["Ba", "4a", 0, 0.1163, 0], ["Ba", "4a", 0.2072, 0.3214, 0.6803], ["Mo", "4a", 0.3839, 0.0343, 0.5581], ["O", "4a", 0.0587, 0.4085, 0.1787], ["O", "4a", 0.2834, 0.1823, 0.394], ["O", "4a", 0.3688, 0.061, 0.795], ["F", "4a", 0.0011, 0.1519, 0.3771], ["F", "4a", 0.1858, 0.0817, 0.8896], ["F", "4a", 0.3176, 0.464, 0.059], ["F", "4a", 0.4613, 0.1675, 0.1899]], "relaxed_in": "r²SCAN", "starting_structure": "a calculated one from the Materials Project"}, "values": {"mean_charges_e": {"Ba": 1.73, "Mo": 2.87, "O": -1.02, "F": -0.82}, "charges_of_unlike_sites_e": {"O1": -0.95, "O2": -1.0, "O3": -1.1, "F1": -0.85, "F2": -0.8, "F3": -0.85, "F4": -0.78}, "mean_basin_volumes_Å3": {"Ba": 23.3, "Mo": 8.6, "O": 14.2, "F": 14.7}}, "ground_state": {"method": "r²SCAN", "program": "our DFT code", "energy_above_hull_meV_per_atom": 0, "magnetic_order": "none"}, "run_times": {"this_property": ["Our DFT code, r²SCAN single point with Bader charges (20 atoms, 140 k-points): 18 s on 16 vCPUs (AMD EPYC)."]}}